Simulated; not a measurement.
{"formula": "CdAl4O7", "space_group": "C2/c", "property": "surface energy and band edges", "of": {"face": "(1 1 1)", "termination": "O, with Cd at 0.42 Å, Al at 1.01 Å and O at 1.28 Å beneath it as cut"}, "method": {"name": "r²SCAN on a slab, with HSE06 for the band edges that are marked so", "program": "dft", "known_error": "In our tests on ten faces, ionisation energies were on average 0.4 eV off in HSE06 and 0.8 in r²SCAN, and up to 1.1 and 1.7 too low (MgO), and seven faces' affinities 0.3 and 0.4 eV off on average, and up to 0.9 and 1.2; the surface energy is untested."}, "notes": ["The band edges are the crystal's own, and leave out the face's states in the gap.", "The cut isn't flat, but goes round some atoms.", "The cut breaks 8.1 Al–O (1.76 to 1.80 Å) and 5.4 Cd–O (2.25 to 2.29 Å) bonds per nm², for the two new faces together.", "The slab is bare and stoichiometric. A learned potential (PET-OMat) chose its cut and starting positions, from which r²SCAN relaxed it, with its middle held. A reconstruction may have been missed.", "The remaining notes are on the crystal's structure and ground state.", "The gap in r²SCAN is typically 20 to 30% too narrow, by our tests."], "caution": "Some of these results are doubtful; see the notes after them.", "structure": {"cell": {"a": 12.629, "b": 8.854, "c": 5.417, "beta": 105.39}, "sites": [["Cd", "4e", 0, 0.2101, 0.25], ["Al", "8f", 0.1226, 0.4383, 0.7388], ["Al", "8f", 0.1578, 0.0835, 0.8159], ["O", "4e", 0, 0.4712, 0.25], ["O", "8f", 0.1144, 0.0652, 0.0963], ["O", "8f", 0.1162, 0.2504, 0.648], ["O", "8f", 0.1962, 0.4461, 0.0715]], "relaxed_in": "r²SCAN", "starting_structure": "a calculated one from the Materials Project", "slab": {"atoms": 120, "thickness_A": 19.7, "surface_cell": {"a": 7.71, "b": 10.34, "gamma": 111.6}}}, "values": {"surface_energy_J_per_m2": 1.33, "ionisation_energy_eV": 7.57, "electron_affinity_eV": 3.76, "ionisation_energy_hse06_eV": 8.34, "electron_affinity_hse06_eV": 3.43, "gap_at_face_eV": 2.92, "filled_surface_states_above_valence_top_eV": 0.77, "empty_surface_states_below_conduction_bottom_eV": 0.11, "tensile_surface_stress_averaged_over_directions_N_per_m": 0.6, "outer_atoms_move_out_from_slab_middle_A": {"O": -1.12}}, "ground_state": {"method": "r²SCAN", "program": "dft", "energy_above_hull_meV_per_atom": 20, "magnetic_order": "none"}, "notes_on_the_results": {"notes": ["Relaxing forms new Al–O bonds of 1.78 Å in place of severed ones.", "It moves O atoms by up to 1.9 Å, so the values are of a face that has rearranged, and may no longer end as it was cut.", "The surface stress isn't converged with thickness: a thinner slab gives 1.1 N/m.", "Another cut of this face gives 1.38 J/m²."]}, "run_times": {"this_property": ["The learned potential PET-OMat, first guess at the structure, which DFT may not use (24 atoms): 10 s on 4 vCPUs (AMD EPYC).", "The learned potential PET-OMat, screening and relaxations of candidate slabs, 3 runs (at most 128 atoms): from 1.7 min (1 face) to 8.3 min (15 faces) on 16 vCPUs, summing to 12 min.", "r²SCAN relaxation in a fixed cell, 7 runs (cell with vacuum): from 19 s (72 atoms, 6 k-points, 6 steps) to 87 s (120 atoms, 6 k-points, 7 steps) on 16 vCPUs, summing to 5.4 min.", "r²SCAN single point, 11 runs (cell with vacuum): from 8 s (48 atoms, 6 k-points) to 86 s (120 atoms, 6 k-points) on 16 vCPUs, summing to 5.4 min.", "r²SCAN single point, 3 runs (24 atoms): from 13 s (48 k-points) to 19 s (42 k-points) on 4 vCPUs (Intel Xeon), summing to 48 s.", "r²SCAN single point (48 atoms, 12 k-points, cell with vacuum): 16 s on 16 vCPUs (AMD EPYC).", "r²SCAN single point with band energies, 4 runs (cell with vacuum): from 59 s to 91 s (both of those: 120 atoms, 6 k-points, bands at 17 k-points) on 16 vCPUs, summing to 4.9 min.", "r²SCAN single point with band energies, 2 runs (24 atoms, bands at 1 k-point): 15 s (30 k-points) and 16 s (36 k-points) on 4 vCPUs (Intel Xeon).", "HSE06 single point with band energies (24 atoms, 30 k-points, bands at 2 k-points): 26 s on 16 vCPUs (AMD EPYC).", "HSE06 single point, 4 runs (cell with vacuum): from 46 s (48 atoms, 6 k-points) to 80 s (72 atoms, 4 k-points) on 16 vCPUs, summing to 4.2 min.", "r²SCAN relaxation in a fixed cell (48 atoms, 6 k-points, cell with vacuum, 7 steps): 37 s on 4 vCPUs (Intel Xeon 6975P-C).", "Together these used 8.8 vCPU-hours.", "These runs were for 4 cuts of its faces together."]}}